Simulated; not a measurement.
{"formula": "Na2LiInSb2", "space_group": "Ibam", "property": "refractive index and optical absorption", "method": {"name": "r²SCAN+rVV10 by independent particles, moved to HSE06's gap, without excitons, local fields, phonons or spin–orbit coupling", "program": "dft", "known_error": "In our tests on 54 crystals with direct gaps over 1.2 eV, it missed the refractive index measured below the gap by 3% on average, while Abbe numbers were about a quarter too high, and absorption near the edge was often only half the measured."}, "notes": ["If p, d or f levels of Sb form a band edge, spin–orbit coupling mixes them, which can brighten a weak or forbidden transition, though not one that parity forbids, and can shrink the spread between polarisations.", "Coordinates of k are in the reciprocal axes of the conventional cell.", "The remaining notes are on the crystal's structure and ground state.", "With spin–orbit coupling a gap in r²SCAN+rVV10 is usually too narrow, so it needn't be nearer the real one than the gap without."], "caution": "Some of these results are doubtful; see the notes after them.", "structure": {"cell": {"a": 6.256, "b": 15.087, "c": 6.82}, "sites": [["Na", "8j", 0.2511, 0.3249, 0], ["Li", "4a", 0, 0, 0.25], ["In", "4b", 0.5, 0, 0.25], ["Sb", "8j", 0.2494, 0.1147, 0]], "relaxed_in": "r²SCAN+rVV10", "starting_structure": "a calculated one from the Alexandria database"}, "values": {"refractive_index_at_long_wavelengths": 3.21, "electronic_permittivity": 10.3, "refractive_index_at_589_nm": 4.39, "refractive_index_at_589_nm_by_polarisation": {"along a": 4.17, "along b": 3.99, "along c": 4.98}, "birefringence_at_long_wavelengths": 0.289, "birefringence_at_589_nm": 0.989, "abbe_number": null, "onset_of_direct_absorption_at_1_per_μm_eV": 1.53, "onset_above_band_gap_eV": 1.09, "onset_of_direct_absorption_at_10_per_μm_eV": 1.84, "direct_absorption_at_589_nm_per_μm": 23, "efficiency_of_an_ideal_solar_cell_0.5_μm_thick_by_direct_absorption_percent": 5.2}, "ground_state": {"method": "r²SCAN+rVV10", "program": "dft", "energy_above_hull_meV_per_atom": 0, "magnetic_order": "none"}, "notes_on_the_results": {"notes": ["Every transition is moved up by 0.22 eV, which makes the least direct gap 0.70 eV, as in HSE06. The band gap in HSE06 is 0.45 eV, and without phonons nothing is absorbed between the two.", "The transition across r²SCAN+rVV10's least direct gap, at the zone-boundary point k = (0, 1, 0), is forbidden or nearly so: its Kane energy 2|p|²/m is under 0.01 eV. The first transition at that point whose mean Kane energy is 1 eV or more lies 1.55 eV higher.", "Direct absorption that is under 1 per μm, but can still matter in a thick piece, begins at the least direct gap of 0.70 eV.", "Some polarisation reaches 1 per μm at 1.48 eV, and at 1.77 eV all of them do, a spread of 0.28 eV. By axis, it is first reached at 1.48 eV along a, 1.77 eV along b and 1.55 eV along c.", "Up to 8 eV, the mean ε₂, smoothed by 0.1 eV, has a peak of 16 at 4.3 eV.", "Light of 589 nm lies above the direct gap, so the index there is the real part of a complex one, which we haven't tested and which can change fast with the wavelength. The mean index doesn't rise from 656 nm to 486, where it is 4.17 and 3.57, so it has no Abbe number.", "Sunlight (AM1.5G) offers 66.8 mA/cm² above the band gap of 0.45 eV, of which a film 500 nm thick on a mirror, with no reflection at its front, absorbs 32.0 by direct transitions. With only the radiative loss of a perfect absorber with that gap, a film's efficiency would be 5.2%.", "Spin–orbit coupling, which is left out, narrows the least direct gap by 0.19 eV, and may move the onsets by as much. A solar cell's efficiency could be far from this one.", "The onsets share the error of HSE06's gap. In our tests on 27 semiconductors to which it gave under 1 eV, HSE06 missed the measured gap by 0.2 eV on average.", "The remaining notes are on the crystal's structure and ground state.", "In r²SCAN+rVV10, a gap as narrow as this crystal's is often half the real one, or less."]}, "run_times": {"this_property": ["HSE06 single point (12 atoms, 48 k-points): 16 s on 16 vCPUs (Intel Xeon).", "HSE06 single point with band energies (12 atoms, 48 k-points, bands at 4 k-points): 23 s on 16 vCPUs (Intel Xeon).", "r²SCAN+rVV10 single point with independent-particle optics (12 atoms, 120 k-points, 60-point k-mesh for the optics, 122 bands, k·p interpolation between the k-points): 1.8 min on 4 vCPUs (Intel Xeon).", "r²SCAN+rVV10 single point with independent-particle optics (12 atoms, 120 k-points, 1 k-point for the optics, 16 empty bands): 52 s on 4 vCPUs (Intel Xeon).", "Together these used 21 vCPU-minutes."]}}